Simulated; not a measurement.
{"material": "amorphous Mg₀.₆Hf₀.₄O₁.₄ on monolayer WS₂", "family": "amorphous insulators on monolayer channels", "design": {"channel": "WS2", "host": "Mg", "guest": "Hf", "share": 0.4, "nitrogen": 0}, "what": "one periodic stack of amorphous Mg₀.₆Hf₀.₄O₁.₄ and monolayer WS₂, with two interfaces", "formula": "Hf21Mg31W12H8O77S24", "method": "A stack is periodic, with one perfect trigonal prismatic sheet of 12 formula units between the two faces of a film of the insulator. The film was melted and quenched alone by the learned potential PET-MAD, with every mass set to 25 u, and four hydrogens on each face, which extra anions balance (two H₂O in an oxide). Restraints kept it within 21 Å, the anions apart, and each hydrogen on an anion near its face. That potential, with D3's dispersion, laid the sheet on the film and set the stack's height. Then r²SCAN+rVV10 relaxed its atoms for up to about eight steps at Γ, and r²SCAN at one other k-point lined up the sheet and the film's middle by the potentials at their atoms. The insulator's edges are medians over 6 cells of the glass alone, which PET-MAD quenched and r²SCAN relaxed. They are from PBE0 with 1/ε∞ of exact exchange, in one snapshot of PET-MAD's zero-point and 300 K vibrations. The sheet is cut from the 2H crystal, as r²SCAN+rVV10 relaxes that. Its edges are the free sheet's in HSE06, each moved as spin–orbit coupling moves r²SCAN's. The code is our DFT code, but for the crystal, the spin–orbit shifts and the glass's ε∞, which are VASP's.", "check_against_measurements": {"summary": "This method failed its check, against 20 barriers for holes by photoemission on MoS₂ and WS₂ of one or more layers. A change of insulator was 1.31 eV off (root mean square), where 0.5 was allowed and predicting no change gives 1.28. The values were 1.0 eV off, and the worst, one each of TiO₂ and ZnO, 2.5 eV. Three changes of channel on silica were 0.95 eV off, against 0.57. Six conduction edges by internal photoemission were from 0.4 eV too low to 1.4 eV too high. These figures are from before hydrogen was tethered to the anions in the melt. The channel's gap, which the barrier for electrons subtracts, is unchecked, as are the density, the permittivity and the bonds.", "properties": {}}, "caveats": ["The barriers rest on the dipoles of the film's faces, which the potential and the assumed amount of hydrogen set, and the standard errors leave that out. The potential feels no long-range field, and nothing keeps a film unpolarised. So a stack's barriers are for the film's middle, between faces whose own can differ by 2 eV. An insulator that is grown on a sheet may meet it quite differently, and its screening of the sheet's gap isn't included.", "A stack has a gap if r²SCAN gives it over 0.3 eV at its one k-point. The others are averaged in, and the mean is unsound if they are the majority.", "By our own rule, a cell is partly crystallised if its cations' strongest Bragg peak is over half a perfect crystal's. Glassy ones have 0.15 to 0.4 of it, and some lie between.", "The hybrid's gaps of these glasses can miss those of real films by about 2 eV either way. Silica's is 9.9 eV against a measured 8.9 (Afanas'ev and Stesmans, 2000).", "The quick quench leaves defects in some films, such as molecules of water, or silicon with under four anions."], "this_stack": {"electron_barrier_ev": 2.688, "hole_barrier_ev": 1.433, "r2scan_gap_at_one_k_point_ev": 2.245}, "mean_of_all_stacks": {"electron_barrier_ev": 2.635, "hole_barrier_ev": 1.485, "percent_with_a_gap": 100.0}, "partly_crystallised": false, "strongest_bragg_peak_of_the_cations": 0.291, "closest_pair_across_without_hydrogen": {"atoms": "S–O", "angstrom": 3.05}, "hydrogens_on_no_anion": 0, "oxygens_with_two_or_more_hydrogens": 0, "quench_ps": 14.7, "structure_from_learned_potential": {"lattice_angstrom": [[10.97, 0.0, 0.0], [-5.485, 9.5, 0.0], [0.0, 0.0, 25.787]], "sites_fractional": [["W", 0.1712, 0.6543, 0.0561], ["S", 0.838, 0.3213, 0.9955], ["S", 0.8375, 0.3207, 0.1167], ["W", 0.3384, 0.9878, 0.0556], ["S", 0.0041, 0.652, 0.9961], ["S", 0.0049, 0.6552, 0.1166], ["W", 0.1706, 0.1542, 0.0552], ["S", 0.8389, 0.8213, 0.9948], ["S", 0.8381, 0.8212, 0.1145], ["W", 0.338, 0.4875, 0.0551], ["S", 0.0042, 0.1548, 0.9949], ["S", 0.0044, 0.1538, 0.1161], ["W", 0.5045, 0.8212, 0.0554], ["S", 0.1707, 0.4877, 0.9952], ["S", 0.1719, 0.4878, 0.1162], ["W", 0.5051, 0.321, 0.0551], ["S", 0.1717, 0.9875, 0.9951], ["S", 0.1711, 0.988, 0.1158], ["W", 0.6706, 0.6536, 0.0549], ["S", 0.3379, 0.3211, 0.9946], ["S", 0.3381, 0.3204, 0.115], ["W", 0.8378, 0.9886, 0.0552], ["S", 0.5042, 0.6544, 0.9944], ["S", 0.5049, 0.6544, 0.1156], ["W", 0.671, 0.1543, 0.0558], ["S", 0.3369, 0.8202, 0.9951], ["S", 0.3382, 0.8214, 0.1162], ["W", 0.8372, 0.4872, 0.0563], ["S", 0.5048, 0.1541, 0.9948], ["S", 0.5043, 0.1548, 0.1161], ["W", 0.0055, 0.8206, 0.0555], ["S", 0.6722, 0.4878, 0.9948], ["S", 0.67, 0.4885, 0.1161], ["W", 0.0042, 0.3206, 0.056], ["S", 0.6711, 0.9881, 0.9949], ["S", 0.6713, 0.9875, 0.116], ["O", 0.2415, 0.6845, 0.8282], ["Hf", 0.2197, 0.4352, 0.548], ["O", 0.5985, 0.8892, 0.795], ["O", 0.0403, 0.3571, 0.3792], ["Mg", 0.8263, 0.6839, 0.5582], ["O", 0.107, 0.8745, 0.6374], ["Hf", 0.9877, 0.8179, 0.8261], ["Mg", 0.147, 0.8544, 0.4854], ["O", 0.1931, 0.5654, 0.2879], ["O", 0.7815, 0.7615, 0.8123], ["Hf", 0.3695, 0.707, 0.4624], ["Mg", 0.8783, 0.856, 0.4801], ["Mg", 0.9454, 0.3212, 0.4905], ["Mg", 0.9602, 0.4077, 0.6112], ["O", 0.6282, 0.5052, 0.5827], ["O", 0.783, 0.8585, 0.715], ["Mg", 0.0946, 0.1122, 0.7656], ["Hf", 0.6919, 0.9946, 0.4652], ["Mg", 0.558, 0.285, 0.7353], ["O", 0.4099, 0.6478, 0.537], ["Mg", 0.5416, 0.0461, 0.3534], ["Mg", 0.6529, 0.8861, 0.6603], ["O", 0.3715, 0.8704, 0.3381], ["O", 0.1427, 0.2422, 0.4994], ["O", 0.6175, 0.4452, 0.7868], ["Hf", 0.3384, 0.2022, 0.3414], ["O", 0.6655, 0.0568, 0.6963], ["O", 0.5416, 0.6839, 0.3052], ["O", 0.9407, 0.0625, 0.3162], ["O", 0.0146, 0.8525, 0.4272], ["O", 0.3595, 0.9209, 0.633], ["O", 0.046, 0.7847, 0.8931], ["Mg", 0.6221, 0.2305, 0.5405], ["Hf", 0.1088, 0.6398, 0.7632], ["Hf", 0.3191, 0.25, 0.4754], ["O", 0.7262, 0.6654, 0.4881], ["O", 0.8342, 0.8057, 0.3523], ["Mg", 0.5377, 0.0119, 0.7604], ["O", 0.9057, 0.5697, 0.595], ["O", 0.2906, 0.4119, 0.6355], ["O", 0.0077, 0.8737, 0.5383], ["Mg", 0.2375, 0.3943, 0.3941], ["O", 0.2001, 0.1531, 0.5995], ["Mg", 0.0773, 0.5486, 0.4205], ["O", 0.6138, 0.9828, 0.5972], ["Hf", 0.4273, 0.7019, 0.7869], ["O", 0.9329, 0.1576, 0.7628], ["Mg", 0.1726, 0.3822, 0.2696], ["O", 0.7484, 0.1721, 0.5097], ["O", 0.0321, 0.639, 0.3601], ["O", 0.9144, 0.6239, 0.7884], ["O", 0.2203, 0.2872, 0.7317], ["O", 0.1728, 0.5046, 0.482], ["O", 0.4324, 0.5788, 0.8431], ["O", 0.4292, 0.0956, 0.7143], ["O", 0.2527, 0.555, 0.7401], ["Hf", 0.2569, 0.0044, 0.58], ["Mg", 0.5785, 0.4801, 0.5071], ["Hf", 0.9155, 0.8706, 0.6564], ["Hf", 0.8599, 0.1826, 0.3549], ["O", 0.5234, 0.6202, 0.7396], ["Mg", 0.796, 0.4217, 0.7915], ["O", 0.4225, 0.4443, 0.4367], ["O", 0.4864, 0.1861, 0.3771], ["O", 0.2272, 0.7655, 0.4402], ["O", 0.271, 0.0591, 0.5026], ["O", 0.1327, 0.8546, 0.7686], ["O", 0.1841, 0.0012, 0.3357], ["Hf", 0.2534, 0.9104, 0.7026], ["O", 0.0056, 0.003, 0.8233], ["Mg", 0.192, 0.8325, 0.3699], ["Hf", 0.1101, 0.212, 0.6582], ["Mg", 0.9942, 0.4735, 0.3192], ["O", 0.8254, 0.6572, 0.6837], ["O", 0.4917, 0.9009, 0.5004], ["O", 0.9649, 0.3007, 0.277], ["Hf", 0.695, 0.3407, 0.4135], ["Hf", 0.7178, 0.6544, 0.7481], ["Mg", 0.1024, 0.7001, 0.6089], ["O", 0.2979, 0.3633, 0.3228], ["O", 0.7679, 0.8452, 0.2293], ["Mg", 0.8071, 0.1054, 0.5732], ["O", 0.5708, 0.7871, 0.4305], ["O", 0.8791, 0.0495, 0.4148], ["Mg", 0.8039, 0.9539, 0.79], ["Hf", 0.7423, 0.8724, 0.3004], ["Mg", 0.5549, 0.1013, 0.6424], ["O", 0.6751, 0.2118, 0.7819], ["Mg", 0.5507, 0.6385, 0.5924], ["O", 0.3852, 0.3889, 0.5382], ["O", 0.4632, 0.7225, 0.6375], ["O", 0.6871, 0.124, 0.4089], ["O", 0.3324, 0.4411, 0.2241], ["O", 0.7895, 0.3262, 0.3435], ["O", 0.0783, 0.036, 0.6978], ["O", 0.002, 0.2954, 0.5633], ["Hf", 0.0137, 0.9988, 0.3761], ["O", 0.9773, 0.4284, 0.7754], ["O", 0.7641, 0.3869, 0.7096], ["O", 0.8817, 0.4319, 0.4501], ["O", 0.4577, 0.1667, 0.589], ["O", 0.5007, 0.3247, 0.286], ["O", 0.306, 0.6012, 0.3913], ["Mg", 0.3923, 0.4451, 0.7054], ["Hf", 0.8221, 0.2321, 0.7257], ["O", 0.6951, 0.5137, 0.3919], ["O", 0.528, 0.3909, 0.6767], ["Mg", 0.4697, 0.4852, 0.2781], ["O", 0.7366, 0.29, 0.6115], ["Mg", 0.2637, 0.5948, 0.6643], ["Hf", 0.364, 0.692, 0.3239], ["O", 0.6789, 0.0105, 0.3156], ["O", 0.3563, 0.8306, 0.7456], ["Hf", 0.424, 0.826, 0.5769], ["O", 0.7474, 0.7817, 0.608], ["O", 0.8305, 0.986, 0.5148], ["O", 0.5658, 0.3074, 0.4811], ["O", 0.0007, 0.3204, 0.6759], ["Mg", 0.1055, 0.365, 0.7555], ["O", 0.1672, 0.5594, 0.5971], ["O", 0.9284, 0.0555, 0.6217], ["O", 0.2079, 0.1867, 0.4035], ["Mg", 0.028, 0.0757, 0.5474], ["Mg", 0.6043, 0.6217, 0.4189], ["Mg", 0.4157, 0.3236, 0.6067], ["Mg", 0.8834, 0.6709, 0.3834], ["O", 0.235, 0.8179, 0.5496], ["Hf", 0.7323, 0.4651, 0.6422], ["O", 0.1344, 0.6798, 0.6869], ["H", 0.5881, 0.3281, 0.2944], ["H", 0.8999, 0.2538, 0.2491], ["H", 0.3415, 0.4582, 0.1876], ["H", 0.8004, 0.849, 0.1943], ["H", 0.2095, 0.6384, 0.8612], ["H", 0.434, 0.5858, 0.8802], ["H", 0.0846, 0.8456, 0.9227], ["H", 0.5613, 0.4534, 0.8139]]}, "structure_after_r2scan": {"lattice_angstrom": [[10.97, 0.0, 0.0], [-5.485, 9.5, 0.0], [0.0, 0.0, 25.787]], "sites_fractional": [["W", 0.1934, 0.6315, 0.0553], ["S", 0.8601, 0.298, 0.9944], ["S", 0.86, 0.2975, 0.1162], ["W", 0.3609, 0.9648, 0.0554], ["S", 0.0266, 0.6301, 0.9946], ["S", 0.027, 0.6314, 0.1164], ["W", 0.1937, 0.132, 0.0553], ["S", 0.8602, 0.798, 0.9943], ["S", 0.8609, 0.7977, 0.1157], ["W", 0.3604, 0.4645, 0.0552], ["S", 0.0267, 0.1311, 0.9943], ["S", 0.0268, 0.1313, 0.1162], ["W", 0.527, 0.7982, 0.0552], ["S", 0.1934, 0.4647, 0.9943], ["S", 0.1927, 0.4646, 0.1156], ["W", 0.5267, 0.2978, 0.0552], ["S", 0.1946, 0.9655, 0.9949], ["S", 0.1936, 0.9647, 0.116], ["W", 0.6936, 0.6313, 0.0552], ["S", 0.3603, 0.2981, 0.9942], ["S", 0.3604, 0.298, 0.1161], ["W", 0.8601, 0.9646, 0.0552], ["S", 0.5269, 0.6314, 0.9943], ["S", 0.5272, 0.6317, 0.116], ["W", 0.6934, 0.1311, 0.0552], ["S", 0.3602, 0.798, 0.9943], ["S", 0.3605, 0.798, 0.1162], ["W", 0.8604, 0.4646, 0.0555], ["S", 0.527, 0.1313, 0.9944], ["S", 0.5271, 0.1315, 0.1162], ["W", 0.0269, 0.7974, 0.0551], ["S", 0.6939, 0.4647, 0.9944], ["S", 0.6932, 0.4646, 0.1162], ["W", 0.0265, 0.2975, 0.0551], ["S", 0.6937, 0.9646, 0.9942], ["S", 0.6934, 0.9647, 0.1161], ["O", 0.2307, 0.6899, 0.8281], ["Hf", 0.2136, 0.4411, 0.548], ["O", 0.5893, 0.8949, 0.7956], ["O", 0.0365, 0.3639, 0.3774], ["Mg", 0.8192, 0.6904, 0.5585], ["O", 0.0996, 0.8802, 0.6373], ["Hf", 0.9799, 0.8222, 0.8264], ["Mg", 0.1423, 0.861, 0.4852], ["O", 0.19, 0.5726, 0.287], ["O", 0.7753, 0.7698, 0.8136], ["Hf", 0.3645, 0.7129, 0.4624], ["Mg", 0.8728, 0.8619, 0.4801], ["Mg", 0.9436, 0.3202, 0.4887], ["Mg", 0.9526, 0.4124, 0.6109], ["O", 0.6203, 0.511, 0.5828], ["O", 0.7777, 0.8647, 0.7163], ["Mg", 0.0874, 0.1174, 0.7662], ["Hf", 0.6855, 0.0009, 0.4651], ["Mg", 0.551, 0.2912, 0.7356], ["O", 0.4036, 0.6533, 0.5372], ["Mg", 0.5356, 0.0509, 0.3528], ["Mg", 0.6475, 0.8931, 0.6605], ["O", 0.3653, 0.8759, 0.3372], ["O", 0.1348, 0.2482, 0.4982], ["O", 0.6091, 0.4503, 0.7876], ["Hf", 0.3326, 0.2063, 0.3412], ["O", 0.659, 0.0625, 0.6968], ["O", 0.5368, 0.6918, 0.3028], ["O", 0.9352, 0.067, 0.3152], ["O", 0.0091, 0.8598, 0.4266], ["O", 0.3529, 0.9273, 0.6334], ["O", 0.031, 0.7775, 0.8939], ["Mg", 0.6165, 0.2365, 0.5406], ["Hf", 0.0995, 0.6457, 0.7624], ["Hf", 0.3126, 0.2558, 0.4752], ["O", 0.7206, 0.6708, 0.4877], ["O", 0.8268, 0.8116, 0.3524], ["Mg", 0.5297, 0.0181, 0.7608], ["O", 0.8982, 0.5767, 0.5953], ["O", 0.2827, 0.4179, 0.6356], ["O", 0.0022, 0.8804, 0.5381], ["Mg", 0.2328, 0.4011, 0.3945], ["O", 0.1917, 0.1587, 0.5995], ["Mg", 0.0721, 0.5548, 0.4204], ["O", 0.6072, 0.9897, 0.5973], ["Hf", 0.4182, 0.7082, 0.7865], ["O", 0.9256, 0.1629, 0.7642], ["Mg", 0.1681, 0.3875, 0.2713], ["O", 0.7422, 0.1775, 0.5094], ["O", 0.0261, 0.6449, 0.3596], ["O", 0.9019, 0.6298, 0.787], ["O", 0.213, 0.2935, 0.7322], ["O", 0.1686, 0.5097, 0.4811], ["O", 0.4177, 0.5854, 0.8446], ["O", 0.4215, 0.1015, 0.7149], ["O", 0.2452, 0.5607, 0.7399], ["Hf", 0.2497, 0.011, 0.5799], ["Mg", 0.5712, 0.4856, 0.5071], ["Hf", 0.9091, 0.8766, 0.657], ["Hf", 0.854, 0.1888, 0.3542], ["O", 0.5174, 0.6259, 0.7412], ["Mg", 0.7876, 0.4271, 0.7927], ["O", 0.4171, 0.4512, 0.437], ["O", 0.4799, 0.1911, 0.377], ["O", 0.2213, 0.771, 0.4399], ["O", 0.2652, 0.0656, 0.5024], ["O", 0.1233, 0.8578, 0.7685], ["O", 0.1777, 0.0071, 0.3344], ["Hf", 0.246, 0.9169, 0.7024], ["O", 0.0069, 0.01, 0.8254], ["Mg", 0.1864, 0.8383, 0.3694], ["Hf", 0.1022, 0.2179, 0.6586], ["Mg", 0.9883, 0.4799, 0.3186], ["O", 0.8174, 0.6629, 0.6839], ["O", 0.4858, 0.9059, 0.5004], ["O", 0.9602, 0.3065, 0.2758], ["Hf", 0.6896, 0.3457, 0.4136], ["Hf", 0.7133, 0.6615, 0.7492], ["Mg", 0.0954, 0.7056, 0.6086], ["O", 0.2946, 0.3692, 0.323], ["O", 0.7693, 0.851, 0.2277], ["Mg", 0.8, 0.1108, 0.5734], ["O", 0.5653, 0.7934, 0.4296], ["O", 0.8765, 0.06, 0.4143], ["Mg", 0.7943, 0.9585, 0.7906], ["Hf", 0.7382, 0.8786, 0.3003], ["Mg", 0.5485, 0.1074, 0.6427], ["O", 0.6674, 0.2175, 0.7829], ["Mg", 0.5448, 0.6457, 0.5929], ["O", 0.3773, 0.3929, 0.5382], ["O", 0.4562, 0.7289, 0.6378], ["O", 0.681, 0.1296, 0.4082], ["O", 0.3272, 0.4442, 0.2235], ["O", 0.7835, 0.3316, 0.3426], ["O", 0.0724, 0.042, 0.6983], ["O", 0.9965, 0.2992, 0.5637], ["Hf", 0.0091, 0.0065, 0.3759], ["O", 0.9694, 0.4347, 0.7763], ["O", 0.7563, 0.3921, 0.7098], ["O", 0.8772, 0.4329, 0.4494], ["O", 0.4505, 0.1726, 0.5889], ["O", 0.4954, 0.3286, 0.2851], ["O", 0.3022, 0.6082, 0.3905], ["Mg", 0.3858, 0.4518, 0.706], ["Hf", 0.8145, 0.2378, 0.7268], ["O", 0.69, 0.5187, 0.3914], ["O", 0.5207, 0.3967, 0.6768], ["Mg", 0.4651, 0.4899, 0.2784], ["O", 0.73, 0.2961, 0.6115], ["Mg", 0.2557, 0.5986, 0.6639], ["Hf", 0.3598, 0.6989, 0.3234], ["O", 0.6732, 0.0151, 0.315], ["O", 0.3475, 0.8359, 0.746], ["Hf", 0.4178, 0.8332, 0.577], ["O", 0.741, 0.7881, 0.6083], ["O", 0.825, 0.9927, 0.5141], ["O", 0.5605, 0.3134, 0.4808], ["O", 0.9929, 0.3261, 0.6765], ["Mg", 0.0984, 0.3714, 0.7565], ["O", 0.1596, 0.5646, 0.5966], ["O", 0.9195, 0.0603, 0.6227], ["O", 0.2027, 0.1917, 0.4032], ["Mg", 0.0214, 0.0825, 0.5475], ["Mg", 0.5994, 0.6272, 0.4187], ["Mg", 0.4093, 0.3296, 0.6068], ["Mg", 0.8774, 0.6769, 0.3832], ["O", 0.2293, 0.8244, 0.5496], ["Hf", 0.7253, 0.4714, 0.6426], ["O", 0.1281, 0.6858, 0.6865], ["H", 0.5835, 0.3328, 0.293], ["H", 0.8941, 0.26, 0.2482], ["H", 0.338, 0.4989, 0.1932], ["H", 0.8537, 0.8833, 0.2077], ["H", 0.1974, 0.6317, 0.8586], ["H", 0.4268, 0.5997, 0.8814], ["H", 0.0991, 0.8446, 0.9176], ["H", 0.5508, 0.4557, 0.8146]]}, "definitions": "The barrier for holes is the channel's valence edge less the insulator's, and that for electrons is the insulator's conduction edge less the channel's. By our own rule, the glass's valence edge passes over one filled level for every 20 anions, which in oxides usually puts it 0.2 to 0.7 eV under the highest, and with nitrogen can put it further. Its conduction edge passes over up to as many empty levels that are spread over fewer than ten atoms.", "run_times": ["r²SCAN and HSE06 on the channel in our DFT code, 2 runs (3 to 12 atoms): 22 to 28 s each on 16 vCPUs (AMD EPYC, Intel Xeon).", "melt, quench and vibrations of the glass with PET-MAD, 6 runs (113 atoms): 3,678 to 3,972 s each on 4 vCPUs (AMD EPYC).", "r²SCAN relaxation of the glass in our DFT code, 6 runs (113 atoms): 161 to 482 s each on 16 vCPUs (AMD EPYC, Intel Xeon).", "levels of the glass in our DFT code, once with HSE06 and twice with dielectric-dependent PBE0, 6 runs (113 atoms): 420 to 601 s each on 16 vCPUs (AMD EPYC).", "melt and quench of the film with PET-MAD, 16 runs (137 atoms): 1,039 to 3,076 s each on 4 vCPUs (AMD EPYC, Intel Xeon).", "relaxation of the sheet on the film with PET-MAD and D3, 16 runs (173 atoms): 368 to 714 s each on 4 vCPUs (AMD EPYC).", "r²SCAN+rVV10 relaxation of the stack in our DFT code, 16 runs (173 atoms): 63 to 278 s each on 16 vCPUs (AMD EPYC, Intel Xeon)."]}